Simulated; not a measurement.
{"formula": "Gd5Si3", "space_group": "P6_3/mcm", "property": "relaxed structure and ground state", "method": {"name": "HSEsol", "program": "dft", "in_general": "The crystal is relaxed with density functional theory in a plane-wave PAW code, using HSEsol, a hybrid of PBEsol with a quarter of exact exchange at short range, with spin. DFT starts from a learned potential's guess (PET-MAD or PET-OMat) where that lies near the starting structure, and from the starting structure too where the guess goes far. A few collinear magnetic orders are tried wherever a moment survives, and the relaxation keeps the starting symmetry unless such an order lowers it. All this is at 0 K, for perfectly ordered crystals, without zero-point energy, spin–orbit coupling, a Hubbard U or long-range dispersion forces. Here r²SCAN relaxes each crystal first and searches its magnetic orders. HSEsol then relaxes it again on a coarser k-mesh, and its energy is corrected to the usual mesh by the change that r²SCAN shows between the two. In HSE06, where we tested it, that leaves an error of about 2 meV per atom in an insulator, and up to 20 in a metal. Where both functionals give a crystal no moments and a gap of over 0.15 eV, and r²SCAN shows that the coarser mesh displaces its structure, that is corrected in the same way.", "caveats": ["HSEsol keeps HSE06's screening length, which HSE06's authors chose partly by its agreement with 13 solids' measured band gaps."]}, "notes": ["HSEsol began from r²SCAN's result, and ran on a coarser k-mesh. Its energy is corrected to the usual mesh by the change that r²SCAN shows between the two, which in a metal leaves it uncertain by 5 to 20 meV per atom."], "values": {"volume_Å3_per_atom": 24.94, "density_g_per_cm3": 7.25, "formation_energy_eV_per_atom": -0.748, "band_gap_eV": 0.0, "magnetic_order": "ferromagnetic", "net_spin_moment_μB_per_formula_unit": 37.99, "largest_atomic_spin_moment_μB": 7.3}, "structure": {"cell": {"a": 8.552, "c": 6.3}, "sites": [["Gd", "4d", "1/3", "2/3", 0], ["Gd", "6g", 0.26, 0, 0.25], ["Si", "6g", 0.6159, 0, 0.25]], "relaxed_in": "HSEsol", "starting_structure": "a measured one from the Crystallography Open Database", "before_relaxation": {"space_group": "P6_3/mcm", "cell": {"a": 8.513, "c": 6.421}, "sites": [["Gd", "4d", "1/3", "2/3", 0], ["Gd", "6g", 0.2424, 0, 0.25], ["Si", "6g", 0.6044, 0, 0.25]]}}, "measured": ["Measured at an unlisted temperature: a = 8.513 Å and c = 6.421 Å (Journal of Solid State Chemistry 177, 415, 2004; COD 1533596). The relaxed volume is 1.0% smaller. In the measured cell, the relaxed fractional coordinates put every atom within 0.15 Å of its measured place."], "notes_on_the_results": {"notes": ["Relaxed Gd₅Si₃: space group P6_3/mcm, 16 atoms in the primitive cell, 24.94 Å³ per atom, 7.25 g/cm³", "Neighbours: Gd1 has 6 Si at 3.09 Å and 8 Gd (2 at 3.15 and 6 at 3.58 Å). Gd2 has 5 Si (2 at 2.90, 1 at 3.04 and 2 at 3.32 Å) and 4 Gd at 3.58 Å. Si has 9 Gd at 2.90 to 3.32 Å. The shortest Si–Si distance is 3.72 Å.", "Formation energy: −0.748 eV per atom, from ferromagnetic hcp Gd (space group P6_3/mmc) and Si (space group Fd-3m).", "Magnetism: undecided, since HSEsol can't rank its best parallel and opposed orders. The results here are for the one that is ferromagnetic, with a net moment of 37.99 μB per formula unit (μ₀M = 2.219 T). The moments within atomic spheres, whose radii are about 0.4 of each atom's shortest bond and so grow with it, are Gd1 7.30, Gd2 7.23, Si −0.14 μB. r²SCAN searched the magnetic orders from ten collinear starts, and its best with opposed spins was then relaxed in HSEsol too. In HSEsol that lies 26 meV per Gd above parallel spins, give or take 32 on these k-meshes, which is too little to rank them. In r²SCAN itself, the best order with opposed spins lies 34 meV per Gd above parallel spins.", "r²SCAN had relaxed the crystal to 25.56 Å³ per atom.", "Band gap (HSEsol): none, so it is a metal."]}, "run_times": {"this_calculation": ["r²SCAN single point, 5 runs (spin-polarised): from 12 s (16 atoms, 16 k-points) to 26 s (16 atoms, 96 k-points, light settings) on 4 vCPUs (AMD EPYC), summing to 98 s.", "r²SCAN single point, 12 runs (spin-polarised): from 16 s (16 atoms, 96 k-points, light settings) to 85 s (32 atoms, 144 k-points) on 16 vCPUs, summing to 7.5 min.", "r²SCAN relaxation, 2 runs (spin-polarised, 6 steps): 38 s (16 atoms, 150 k-points) and 77 s (32 atoms, 75 k-points) on 16 vCPUs.", "HSEsol single point, 2 runs (16 atoms, 16 k-points, spin-polarised): 1.9 to 2.0 min each on 16 vCPUs (AMD EPYC).", "HSEsol single point, 2 runs (32 atoms, 2×2×2 k-mesh, spin-polarised): 5.0 to 8.3 min each on 32 vCPUs (AMD EPYC).", "PBEsol+U single point, 4 runs (spin-polarised): from 9 s (16 atoms, 12 k-points) to 18 s (32 atoms, 3 k-points) on 4 vCPUs (AMD EPYC), summing to 53 s.", "PBEsol+U search for the lowest filling of the orbitals, 2 runs (spin-polarised, light settings): 15 s (16 atoms, 12 k-points) and 33 s (32 atoms, 3 k-points) on 4 vCPUs (AMD EPYC).", "HSEsol relaxation (16 atoms, 16 k-points, spin-polarised, 5 steps): 11 min on 16 vCPUs (Intel Xeon).", "HSEsol relaxation (32 atoms, 2×2×2 k-mesh, spin-polarised, 5 steps): 16 min on 32 vCPUs (AMD EPYC).", "Together these used 22 vCPU-hours."]}}